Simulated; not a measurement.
{"formula": "RbMnAs", "space_group": "P4/nmm", "property": "altermagnetism and spin splitting", "method": {"name": "r²SCAN+rVV10", "program": "dft", "known_error": "Its classing of a given order agreed with a second analysis for all 137 antiferromagnets in our tests, so it is as sure as the calculated order and structure."}, "notes": ["In the calculated order, spins are opposed in all of the Mn–Mn pairs at 3.10 Å and in none at 4.38 Å. The real crystal's pattern can be another.", "The remaining notes are on the crystal's structure and ground state.", "Without a U, the gap in r²SCAN+rVV10 of a compound with moments on an open d shell can be several times too narrow.", "r²SCAN+rVV10 can choose the wrong magnetic order, or give one to a crystal that really has none."], "values": {"is_altermagnet": false, "largest_spin_moment_within_a_sphere_μB": 4.09}, "measured": ["Measured: ordered moment 4.05 μB (powder, for Mn, 10.6 K, neutron diffraction).", "Measured: ordered moment 4.05 μB (for Mn, at 10.6 K, by neutron diffraction)."], "structure": {"origin_choice": 2, "cell": {"a": 4.381, "c": 8.14}, "sites": [["Rb", "2c", 0.25, 0.25, 0.3555], ["Mn", "2a", 0.75, 0.25, 0], ["As", "2c", 0.25, 0.25, 0.8271]], "relaxed_in": "r²SCAN+rVV10", "starting_structure": "a measured one from the Crystallography Open Database"}, "ground_state": {"method": "r²SCAN+rVV10", "program": "dft", "energy_above_hull_meV_per_atom": 0, "magnetic_order": "antiferromagnetic"}, "notes_on_the_results": {"notes": ["It isn't an altermagnet, since a translation takes one spin's atoms to the other's, which makes the two spins' bands the same at every k-point. None of the orders that were searched is one."]}}